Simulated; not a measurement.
{"formula": "Tl2BeSnTe4", "space_group": "I-42m", "property": "effective masses", "method": {"name": "r²SCAN+rVV10 without spin–orbit coupling or phonons, as the bare bands' conductivity masses, averaged over each edge's carriers at 300 K", "program": "The DFT code and BoltzTraP2 26.3.1", "known_error": "Without spin–orbit coupling, masses in compounds of Tl, Pb, Bi, Po or At can be far off, and in our tests on two lead chalcogenides were about four times the measured ones or more."}, "notes": ["A carrier's mass is the harmonic mean over directions.", "The distance to the next band is the least at one k-point, among the states within 0.1 eV of the edge.", "Spin–orbit coupling on its heavy atoms can change the masses markedly.", "Coordinates of k are in the reciprocal axes of the conventional cell.", "The remaining notes are on the crystal's structure and ground state.", "Without spin–orbit coupling, a narrow gap in r²SCAN+rVV10 of a compound of Sb, Te, Hg or Tl can be too wide as well as too narrow.", "With spin–orbit coupling a gap in r²SCAN+rVV10 is usually too narrow, so it needn't be nearer the real one than the gap without."], "caution": "Some of these results are doubtful; see the notes after them.", "values": {"electron_mass_mₑ": 0.33, "electron_masses_by_direction_mₑ": {"in the ab plane": 0.32, "along c": 0.33}, "electron_density_of_states_mass_mₑ": 0.81, "effective_density_of_conduction_states_at_300_K_per_cm3": 1.8e+19, "conduction_bottom_at": "near k = (0.5, 0.5, 0.25)", "distance_to_the_next_conduction_band_eV": 0.61, "hole_mass_mₑ": 0.52, "hole_masses_by_direction_mₑ": {"in the ab plane": 0.36, "along c": 4.2}, "hole_density_of_states_mass_mₑ": 0.99, "effective_density_of_valence_states_at_300_K_per_cm3": 2.5e+19, "valence_top_at": "zone-boundary point k = (1, 0, 0)", "distance_to_the_next_valence_band_eV": 0.38}, "structure": {"cell": {"a": 8.495, "c": 6.807}, "sites": [["Tl", "4c", 0, 0.5, 0], ["Be", "2a", 0, 0, 0], ["Sn", "2b", 0, 0, 0.5], ["Te", "8i", 0.1677, 0.1677, 0.222]], "relaxed_in": "r²SCAN+rVV10", "starting_structure": "a calculated one, made by putting other elements into a structure from the Materials Project or the Crystallography Open Database and relaxing it with the learned potential PET-OMat"}, "ground_state": {"method": "r²SCAN+rVV10", "program": "dft", "energy_above_hull_meV_per_atom": 28, "magnetic_order": "none"}, "notes_on_the_results": {"notes": ["HSE06 puts the conduction bottom at zone-boundary point k = (1, 0, 0), so the electrons' masses may differ from these."]}, "run_times": {"this_property": ["r²SCAN+rVV10 single point with band energies, 2 runs (8 atoms, 96 k-points): 13 s (bands at 1 k-point) and 33 s (bands at 30 k-points) on 4 vCPUs (Intel Xeon).", "r²SCAN+rVV10 single point with band energies, 5 runs (8 atoms, 96 k-points): from 6 s (bands at 209 k-points) to 31 s (bands at 250 k-points) on 16 vCPUs, summing to 83 s.", "BoltzTraP2, band interpolation and Boltzmann transport (8 atoms, 3 bands, 613 irreducible k-points): 17 s on 4 vCPUs (AMD EPYC).", "Together these used 26 vCPU-minutes."]}}